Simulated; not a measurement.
{"property": "adsorption energy", "adsorbate": "W(NtBu)2(NMe2)2", "adsorbate_name": "bis(tert-butylimido)bis(dimethylamido)tungsten", "adsorbate_formula": "C12H30N4W", "surface": "a free monolayer of MoS₂", "series": ["Adsorption of compounds of W on a free monolayer of MoS₂, changing the ligands", "Adsorption of W(NtBu)2(NMe2)2 on layered materials, changing the material"], "definition": "The energy of the slab with one adsorbate, less those of the relaxed clean slab and the free adsorbate, so that a negative one means binding. It has no zero-point, thermal or spin–orbit term.", "method": "Plane-wave PAW DFT, with a dipole correction and Gaussian smearing of 0.01 eV, extrapolated to none. r²SCAN+rVV10 relaxed the slabs at a cutoff of 570 eV with a shifted 2×2 mesh. rev-vdW-DF2, RPBE-D3, HSE06-D3 and ωB97M-V are self-consistent single points on those structures, at 510 eV (570 for ωB97M-V). D3 is the dftd3 library's, with zero damping for RPBE and Becke–Johnson damping for HSE06. The free adsorbate is in a box, at Γ, relaxed from a conformer that the learned potential OrbMol chose. The DFT code's cutoffs are the middle of a smooth edge, and its single points have its search for lower electronic states. The slab's runs have no spin, and that with the adsorbate was tested for a magnetic state.", "slab": "The sheet has the bulk crystal's lattice, and one atom is held so that it can't drift. Its cell has 32 S and 16 Mo, and one adsorbate on one side, which is 0.72 per nm².", "search": "The learned potential PET-MAD with D3 and another learned potential proposed poses from 240 starts and 48 further moves. DFT took a few steps in 10 trials, and went on to relax 4. The search was for the whole molecule, and didn't look for its reactions, whose products may lie much lower. Starts were put in contact, so a barrier may lie between the gas and a structure here.", "known_errors": "Against 9 measured energies of hydrocarbons, N₂ and CO on graphite or graphene, r²SCAN+rVV10 passed our check. It missed them by 0.01 eV on average (3% of their mean), and changes between like cases by 0.02 eV (7%). The other methods' errors in the energies were 6% in rev-vdW-DF2 and 6% in RPBE-D3. None of those adsorbates had W, so this case counts as unchecked. In 76 adsorptions of molecules on silicon and, less often, its oxide and nitride, mostly weak ones, the mean differences from our values corrected to CCSD(T) were 8% (0.05 eV) for r²SCAN+rVV10, 10% for rev-vdW-DF2, 12% for ωB97M-V, 15% for RPBE-D3 and 17% for HSE06-D3. In 70 random cases, two searches that were at least as thorough as this one differed by over 0.05 eV in five (by up to 1.2 eV, or about 50%), and in a sixth only one of them found a minimum with the molecule whole. So a lower structure is missed in a few per cent or more. In 25 cases, 1.3 to 2 times the area moved the energy by 0.02 eV on average (1%), and 0.19 at most. In 27 cases on nine crystalline faces, a slab half as thick again moved it by 0.01 eV on average (1%) and 0.08 at most, but on rutile TiO₂(110) the thickness moved it by up to 0.3 eV (12%).", "adsorption_energy_eV": {"r²SCAN+rVV10": -0.84, "rev-vdW-DF2": -0.81, "RPBE-D3": -0.96, "HSE06-D3": -1.22, "ωB97M-V": -1.03}, "agreement": "The 5 functionals agree on the sign. They span 0.41 eV, or 49% of r²SCAN+rVV10's value.", "log10_of_the_desorption_rate_per_s": {"about": "Only an estimate, which takes the binding energy for the barrier. Its prefactor of 1e16 per second is assumed, and could be off by two or three powers of ten. Each 0.1 eV of error in the energy is about another, and r²SCAN+rVV10 mostly binds too strongly, so the true rate is probably higher, and may lie outside the range. A reaction may come first.", "150 °C": {"r²SCAN+rVV10": 6, "range_over_the_functionals": [1, 6]}, "300 °C": {"r²SCAN+rVV10": 9, "range_over_the_functionals": [5, 9]}}, "in_r²SCAN+rVV10": {"geometry": {"about": "A bond here is a distance within 0.4 Å of the sum of two covalent radii, or 0.3 Å with H.", "binding": "No atom of it is within bonding distance of the surface, and it has no ordinary hydrogen bond.", "pair_that_comes_nearest_to_a_bond_ang": {"adsorbate H to surface S": 2.87}, "height_of_its_lowest_C_over_the_outermost_S_ang": 3.32, "largest_move_in_the_slab_but_for_H_ang": {"S": 0.01}, "shortest_distance_to_its_periodic_images_ang": 4.0}, "parts_of_the_energy_eV": {"straining_the_slab": 0.0, "straining_the_adsorbate": 0.01, "between_its_periodic_images_without_the_slab": -0.03, "joining_the_two_in_those_shapes": -0.82}, "rVV10's_term_within_the_whole_eV": -0.71, "bader_charges_e": {"net_on_the_adsorbate's_atoms": 0.02}, "dipole_of_the_free_adsorbate_debye": 0.48, "shift_of_the_vacuum_level_on_adsorption_eV": -0.23, "structure": {"about": "In Å, from the slab's nearest atom, with z along the outward normal.", "cell_ang": [[12.693, 0.0, 0.0], [-6.346, 10.992, 0.0], [0.0, 0.0, 27.0]], "adsorbate": ["W -0.01 3.38 4.98", "C 3.27 5.64 5.41", "C 2.55 5.08 4.18", "C 3.54 4.28 3.32", "C 1.95 6.23 3.36", "N 1.52 4.18 4.61", "H 3.71 4.83 6.00", "H 2.57 6.19 6.04", "H 4.07 6.32 5.11", "H 3.02 3.83 2.47", "H 4.34 4.92 2.95", "H 3.99 3.47 3.92", "H 1.26 6.81 3.98", "H 1.39 5.83 2.51", "H 2.74 6.89 2.99", "C -1.94 6.26 3.35", "C -2.55 5.13 4.18", "C -3.24 5.71 5.42", "C -3.56 4.34 3.34", "N -1.52 4.21 4.61", "H -1.23 6.83 3.95", "H -1.40 5.85 2.49", "H -2.71 6.94 2.99", "H -3.68 4.91 6.02", "H -2.51 6.24 6.04", "H -4.03 6.40 5.13", "H -3.07 3.88 2.49", "H -4.35 5.00 2.97", "H -4.02 3.55 3.94", "C -1.23 1.03 3.50", "N -0.03 1.71 3.94", "C 1.17 1.00 3.52", "H -1.28 0.01 3.91", "H -2.12 1.58 3.82", "H -1.25 0.95 2.40", "H 1.19 -0.02 3.92", "H 2.06 1.53 3.86", "H 1.21 0.93 2.43", "C 1.17 2.91 7.73", "N -0.02 3.04 6.91", "C -1.23 2.89 7.70", "H 2.06 3.06 7.12", "H 1.23 1.91 8.18", "H 1.17 3.64 8.54", "H -2.11 3.03 7.08", "H -1.26 3.63 8.51", "H -1.28 1.89 8.16"], "nearest_atoms_of_the_slab": ["S 0.00 0.00 0.00", "S 0.00 5.50 0.00", "S -3.17 5.51 -0.01", "S 3.17 5.51 0.00", "S -1.59 2.76 0.01", "S 1.58 2.76 0.01", "S 4.76 2.76 0.01", "S -4.76 2.76 0.01", "S -3.17 0.01 0.01", "S 3.17 0.01 0.01", "S -1.59 8.25 0.01", "S 1.59 8.25 0.01", "S 6.35 5.50 0.00", "S -4.76 8.25 0.00", "S 4.76 8.25 0.01"]}}, "orbital_levels_from_the_vacuum_eV": {"about": "A thin slab's edges differ from a thick crystal's, and may be those of either face. An empty level within 1.2 eV of the vacuum is left out.", "r²SCAN+rVV10": {"clean_slab_over_the_whole_zone": {"highest_filled": -6.16, "lowest_empty": -4.4}, "free_adsorbate": {"highest_filled": -4.67}, "clean_slab_on_the_mesh": {"highest_filled": -6.19, "lowest_empty": -4.34}, "with_the_adsorbate_on_the_mesh": {"highest_filled": -4.67, "lowest_empty": -4.11, "shares_of_those_on_the_adsorbate": [0.99, 0.0]}}, "HSE06": {"clean_slab_over_the_whole_zone": {"highest_filled": -6.38, "lowest_empty": -4.23}, "free_adsorbate": {"highest_filled": -5.24}, "clean_slab_on_the_mesh": {"highest_filled": -6.44, "lowest_empty": -4.16}, "with_the_adsorbate_on_the_mesh": {"highest_filled": -5.21, "lowest_empty": -4.01, "shares_of_those_on_the_adsorbate": [0.99, 0.0]}}}, "runs_below": "They are those on the slab with its adsorbate, and any that ran out of memory. The references' had like inputs, and are left out with their warnings. The first steps were stopped after six on purpose, which the DFT code can call a failure.", "run_times": ["relaxations with a learned potential, and not DFT (95 atoms): 40 s on one shared H100.", "search for poses with the learned potential PET-MAD-S 1.6.0 and D3 (95 atoms): 1,559 s on 16 vCPUs (AMD EPYC).", "r²SCAN+rVV10 first steps from several poses in the DFT code, 3 runs (95 atoms): 499 to 970 s each on 8 vCPUs (AMD EPYC).", "r²SCAN+rVV10 relaxation, 4 runs (95 atoms): 85 to 565 s each on 8 vCPUs (AMD EPYC).", "run in the DFT code that needed more memory, 2 runs: 327 to 440 s each on 8 vCPUs (AMD EPYC).", "r²SCAN+rVV10 single point, 2 runs (95 atoms): 446 to 513 s each on 16 vCPUs (AMD EPYC).", "rev-vdW-DF2 and RPBE single points (95 atoms): 99 s on 8 vCPUs (AMD EPYC).", "HSE06 single point (95 atoms): 21 s on one H200.", "ωB97M-V single point (95 atoms): 64 s on one H200."]}